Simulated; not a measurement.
{"formula": "Rb6Ta4S25", "space_group": "C2/c", "property": "orbital make-up of the electronic states", "method": {"name": "r²SCAN+rVV10, with Löwdin's projections of the states", "program": "our DFT code", "known_error": "In our tests on 61 crystals, our DFT code and VASP agreed within 0.05 eV on a centre and 1 point on a share nine times in ten, but another choice of orbitals often changes a share by 10 to 60% of itself, and typically moves a centre by 0.1 eV, or by 0.3 for an early metal's d and 0.7 for a metal's p."}, "notes": ["Our DFT code projects the states on free atoms' orbitals, made orthogonal by Löwdin's method, and our own script averages over energy, so counts and shares are approximate.", "A shell's centre is the mean energy of the middle 80% of its filled states, over all its element's atoms, and its marks are the means around their 10% and 90% points. Its count includes its share of the bonds, so a formally empty shell has one too.", "Energies are from the valence-band top, and states are counted down to −17 eV. A shell may have gaps between its marks, so its centre is a mean and needn't be a level. Weight in a distant band can pull a mark far out, and the centre too.", "The shares of the highest filled and the lowest empty state are means over any states that are degenerate with them. Those within 0.3 eV can differ, since a flatter band nearby can outweigh that state.", "The rest of the states lies in shells that aren't named, such as most elements' outer s, or in no orbital, as between the atoms. Most metals' empty p shells aren't projected on, so their neighbours' counts and shares take in part of that weight.", "These states are calculated without spin–orbit coupling, which would split Rb 4p and Ta 5d.", "The remaining notes are on the crystal's structure and ground state.", "The gap in r²SCAN+rVV10 is typically 20 to 30% too narrow, by our tests."], "values": {"filled_shells": {"Rb 4p": {"electrons_per_atom": 6.0, "centre_eV": -10.46, "lower_mark_eV": -10.8, "upper_mark_eV": -10.2}, "Ta 5d": {"electrons_per_atom": 3.7, "centre_eV": null, "lower_mark_eV": null, "upper_mark_eV": -1.6}, "S 3p": {"electrons_per_atom": 4.4, "centre_eV": -3.05, "lower_mark_eV": -6.7, "upper_mark_eV": -0.7}}, "shares_within_0.3_eV_of_the_valence_band_top_percent": {"S 3p": 95, "Ta 5d": 1, "the rest": 3}, "shares_within_0.3_eV_of_the_conduction_band_bottom_percent": {"S 3p": 72, "Ta 5d": 10, "the rest": 18}, "shares_of_the_highest_filled_state_percent": {"S 3p": 96, "Ta 5d": 1, "the rest": 3}, "shares_of_the_lowest_empty_state_percent": {"S 3p": 73, "Ta 5d": 8, "the rest": 19}}, "structure": {"cell": {"a": 36.891, "b": 8.109, "c": 12.608, "beta": 98.22}, "sites": [["Rb", "8f", 0.0344, 0.186, 0.1078], ["Rb", "8f", 0.1239, 0.2779, 0.8677], ["Rb", "8f", 0.2101, 0.3556, 0.2632], ["Ta", "8f", 0.0879, 0.1949, 0.4436], ["Ta", "8f", 0.1783, 0.193, 0.5888], ["S", "4e", 0, 0.6732, 0.25], ["S", "8f", 0.0444, 0.4323, 0.4402], ["S", "8f", 0.044, 0.481, 0.7839], ["S", "8f", 0.0487, 0.0019, 0.3695], ["S", "8f", 0.0763, 0.1911, 0.631], ["S", "8f", 0.1132, 0.3189, 0.2921], ["S", "8f", 0.1187, 0.0354, 0.6006], ["S", "8f", 0.1353, 0.4256, 0.5645], ["S", "8f", 0.1433, 0.1258, 0.3696], ["S", "8f", 0.1861, 0.4631, 0.5118], ["S", "8f", 0.1917, 0.0924, 0.0434], ["S", "8f", 0.2016, 0.2186, 0.7602], ["S", "8f", 0.2286, 0.082, 0.5035]], "relaxed_in": "r²SCAN+rVV10", "starting_structure": "a measured one from the Crystallography Open Database"}, "ground_state": {"method": "r²SCAN+rVV10", "program": "our DFT code", "energy_above_hull_meV_per_atom": 2, "magnetic_order": "none"}, "notes_on_the_results": {"notes": ["Part of Ta 5d lies far down, among the s bands, which pull its lower mark down to −10.8 eV, and can pull its centre too, which comes out at −3.65 eV, so neither is given as a value.", "The highest energy at which Rb 4p holds most of the states is −10.08 eV, and the next band begins 0.10 eV above that."]}, "run_times": {"this_property": ["Our DFT code, r²SCAN+rVV10 single point with density of states (70 atoms, 48 k-points, 245-point k-mesh for the density of states): 9.8 min on 16 vCPUs (AMD EPYC)."]}}